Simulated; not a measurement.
{"step": "CoI2* → CoI* + I*", "face": "CoSi₂(111)", "about": "Part of a network of reactions for the thermal atomic layer deposition of CoSi2 on itself. The slab was cut from the crystal at rev-vdW-DF2's lattice (a = 5.349 Å), and is 10.7 Å thick, with its lowest 50% of atoms held and Si outermost. In rev-vdW-DF2 it had the lowest surface energy of 18 endings of 9 low-index faces that aren't polar, each in its smallest cell, at chemical potentials midway between those of the film's equilibria with its two neighbouring solids. In rev-vdW-DF2's tests of this slab with Cl, CO and an adatom, a finer k-mesh than the energies' moved an energy of adsorption by up to 0.02 eV (1.6%), a wider cell (where the site was the same) by 0.01 eV (1.2%), and more held layers by 0.09 eV (7.5%), where the percentages are of those energies' mean size.", "method": "Plane-wave PAW DFT in our DFT code. rev-vdW-DF2 made the structures and vibrations, from starts that learned potentials proposed, and r²SCAN+rVV10, optB88-vdW and RPBE are single points on those structures. optB88-vdW is close kin to rev-vdW-DF2, so their agreement shows little, and RPBE has no dispersion, so it binds large fragments too weakly. A star marks what is adsorbed. Each fragment is alone in its cell on a clean face, where a film that grows is crowded and rough. Energies are electronic, with no zero-point energy unless they say so. The slab is Co36Si72, with its lowest 54 atoms held, in a cell of 1.12 nm² by 27.5 Å, with a dipole correction. Its k-mesh is 2×2 shifted for structures and 3×3 shifted for energies, which are extrapolated from a Gaussian smearing of 0.2 eV. Each energy had a search for lower electronic states. rev-vdW-DF2's also tested for a magnet, and the other methods have spin only where it found one. Wavenumbers are with the slab held still, so by the reduced mass the stretch of a bond to one of its atoms is too low, by up to about half where that atom is much the lighter. Reactants and products are each at their lowest found, and apart, from runs that aren't among those timed here. Atoms count as bonded within 1.22 times the sum of their covalent radii plus 0.1 Å, and hollows of different stacking aren't told apart.", "search": "The learned potential PET-MAD began 18 scans and 40 guesses with the bonds half made, and refined the lowest, which it also tried at 24 other places. Another learned potential climbed from 32 copies of the lowest tops. DFT tried 3 of the lowest paths, and a lower one may exist. Moves between sites and conformers are taken to be faster than the step. One calculator jumped between all these structures, which is the likely cause of any warning on its trajectory's energy.", "known_errors": ["Against 15 barriers of small molecules on Ru, Rh, Ir and NiAl, derived from measurements (three are those of functionals that match molecular beams, one of them RPBE), the mean absolute error was 0.41 eV (46% of the mean size) in rev-vdW-DF2, 0.50 (55%) in r²SCAN+rVV10, 0.35 (39%) in optB88-vdW and 0.16 (18%) in RPBE. On average rev-vdW-DF2 put the 7 from the gas 0.56 eV (77%) too low, the 5 splittings on the surface 0.29 eV (31%) too low and the 3 recombinations 0.28 eV (22%) too high. In rev-vdW-DF2, 29 differences between them of over 0.2 eV (0.87 on average) were 58% off, and 86% had the right sign. So rev-vdW-DF2 missed our pass mark (0.2 eV and 25%, with differences under 50% off and 85% right in sign). RPBE met it. Trends between faces are barely tested. No measured case had a halogen, a precursor or a large ligand, or was on Mo or a silicide.", "In all 26 whole reactions that were checked against tabulated enthalpies (of metal halides, carbonyls and RuO₄), all four methods put the way from the gaseous precursor to the film too far uphill, by a mean 1.6 to 1.9 eV a molecule (47% to 57% of the mean size). Their spread doesn't show this error, and how it's shared among the steps is unknown.", "A random 162 steps were searched again on PET-MAD alone, about three times as hard and from another seed. In rev-vdW-DF2 its top was over 0.1 eV lower (about 14% of a typical barrier) in 24, and that much higher in 11. Only 10 of the lower ones were converged saddles that lead to the products, and those were at most 0.5 eV lower.", "As a test of the program alone, VASP made r²SCAN+rVV10 single points on the same structures for 1099 steps of smaller fragments without spin. Its barriers differed from our DFT code's by a mean 0.004 eV (0.6% of their mean size), and by at most 0.03."], "outcome": "The top is a saddle that was converged on DFT's forces, with a negative curvature along its mode. DFT relaxations from its two sides gave the structures before and after it. Those could stop at 0.05 eV/Å, so either may be a shelf and no true minimum.", "top_above_the_reactants_eV": {"rev-vdW-DF2": 0.37, "r²SCAN+rVV10": 0.38, "optB88-vdW": 0.3, "RPBE": 0.3, "range": "0.08 eV, 24% of their mean size (0.08 eV without RPBE)"}, "reaction_energy_eV": {"rev-vdW-DF2": -0.04, "r²SCAN+rVV10": -0.04, "optB88-vdW": -0.06, "RPBE": -0.11, "range": "0.07 eV, of values near zero (0.02 eV without RPBE)", "signs": "agree"}, "rates": {"about": "By transition-state theory, at kT/h over the highest in free energy of the top and the two sides, with no tunnelling, diffusion or count of equivalent paths. Where two fragments meet, a constant is per site, and is to be multiplied by both coverages. The adsorbate's atoms vibrate harmonically on a rigid slab, with imaginary modes and those under 50 cm⁻¹ raised to that, which understates the entropy of what is loosely bound.", "°C": [200, 300, 400], "forward": {"rev-vdW-DF2_zero_point_change_to_the_top_eV": 0.0, "rev-vdW-DF2_prefactor_over_the_top_at_300_°C_per_s": "1.5e+12", "log10_rate_constant_per_s": {"rev-vdW-DF2": [8.3, 9.0, 9.5], "r²SCAN+rVV10": [8.2, 8.9, 9.4], "optB88-vdW": [9.0, 9.6, 10.0], "RPBE": [9.0, 9.6, 10.0], "range": [0.8, 0.7, 0.6], "range_without_RPBE": [0.8, 0.7, 0.6]}}, "backward": {"rev-vdW-DF2_zero_point_change_to_the_top_eV": 0.0, "rev-vdW-DF2_prefactor_over_the_top_at_300_°C_per_s": "1.4e+12", "log10_rate_constant_per_s": {"rev-vdW-DF2": [7.9, 8.6, 9.2], "r²SCAN+rVV10": [7.7, 8.5, 9.0], "optB88-vdW": [8.4, 9.0, 9.5], "RPBE": [7.8, 8.6, 9.1], "range": [0.7, 0.5, 0.5], "range_without_RPBE": [0.7, 0.5, 0.5]}}}, "in_rev-vdW-DF2": {"apart": {"CoI2*": "Co to 3 Co and 4 Si; I to 1 Co and 1 Si; I to 1 Si", "CoI*": "Co to 3 Co and 4 Si; I to 1 Si", "I*": "I to 1 Co and 1 Si"}, "along_the_path": {"before": {"eV_against_the_top_on_the_structures_mesh": -0.34, "parting_Co1–I3_Å": 2.71, "bonded": "Co to 3 Co and 4 Si; I to 1 Si; I to 1 Co and 1 Si"}, "top": {"eV_against_the_top_on_the_structures_mesh": 0.0, "parting_Co1–I3_Å": 4.09, "bonded": "Co to 3 Co and 4 Si; I to 1 Si (×2)"}, "after": {"eV_against_the_top_on_the_structures_mesh": -0.39, "parting_Co1–I3_Å": 5.58, "bonded": "Co to 3 Co and 4 Si; I to 1 Si; I to 1 Co and 1 Si"}}, "at_the_top": {"bonds_to_the_slab_Å": {"Co1–Si(s)": [2.25, 2.31, 2.31, 2.32], "Co1–Co(s)": [2.5, 2.57, 2.58], "I2–Si(s)": [2.73], "I3–Si(s)": [2.54]}, "own_bonds_Å": {"Co1–I2": 2.55}, "bader_charge_e": -0.8, "bader_charges_e": {"Co1": -0.15, "I2": -0.27, "I3": -0.37}, "work_function_eV": {"clean": 5.15, "with_it": 5.12}, "d_band_centre_of_the_bonded_atoms_when_clean_eV": -1.26, "largest_move_of_a_slab_atom_Å": 0.15, "wavenumbers_cm-1": "23i 23 32 45 102 121 191 203 235", "structure_Å": "Co1 0.00 0.00 0.69; I2 0.02 -1.52 2.74; I3 -0.02 3.71 2.40; Si(s) 0.00 -0.02 -1.56; Co(s) -1.87 -1.10 -0.69; Co(s) 1.87 -1.09 -0.69; Co(s) 0.00 2.14 -0.61; Si(s) -0.01 -2.25 0.10; Si(s) -1.96 1.09 0.13; Si(s) 1.96 1.10 0.14; Si(s) 0.00 4.42 -0.03"}}, "run_times": ["a search for a fragment's poses with the learned potential PET-MAD (111 atoms): 465 s on 16 vCPUs (AMD EPYC).", "a search for a step's saddles with the learned potential PET-MAD (111 atoms): 1,963 s on 16 vCPUs (AMD EPYC).", "rev-vdW-DF2 search for a saddle and its ends in our DFT code, with the learned potential PET-MAD choosing the steps, 2 runs (111 atoms): 608 to 1,241 s each on 16 vCPUs (AMD EPYC).", "rev-vdW-DF2 relaxation of a slab in our DFT code (108 atoms): 32 s on 16 vCPUs (AMD EPYC).", "rev-vdW-DF2 single point on a slab in our DFT code, with a search for lower electronic states, 3 runs (108 to 111 atoms): 19 to 495 s each on 16 vCPUs (AMD EPYC).", "r²SCAN+rVV10 single point on a slab in our DFT code, with a search for lower electronic states, 2 runs (108 to 111 atoms): 115 to 189 s each on 16 vCPUs (AMD EPYC).", "optB88-vdW single point on a slab in our DFT code, with a search for lower electronic states, 2 runs (108 to 111 atoms): 45 to 70 s each on 16 vCPUs (AMD EPYC).", "RPBE single point on a slab in our DFT code, with a search for lower electronic states, 2 runs (108 to 111 atoms): 34 to 69 s each on 16 vCPUs (AMD EPYC).", "searches for saddles and their ends with a learned potential, and not DFT (111 atoms): 29 s on one shared H100.", "rev-vdW-DF2 force constants of an adsorbate by finite differences in our DFT code (111 atoms): 344 s on 16 vCPUs (AMD EPYC)."]}